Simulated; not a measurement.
{"formula": "Ca3Hf3WN8", "space_group": "R-3m", "property": "band gap", "method": {"name": "HSE06, without phonons or spin–orbit coupling, but for the values that name the coupling", "program": "dft", "known_error": "In our tests on 150 semiconductors to which it gave 1 to 4 eV, HSE06 missed the measured gap by 0.3 eV on average, and was up to about 1 eV too narrow in ionic ones."}, "notes": ["The change that spin–orbit coupling makes to the gap is from HSE06 made self-consistent with it.", "In our tests on 16 gaps under 4 eV, HSE06 with the coupling was 0.2 eV narrower than measured on average, and it can be 1 eV narrower in an ionic crystal."], "values": {"band_gap_eV": 1.36, "gap_type": "direct", "valence_top_at": "Γ", "conduction_bottom_at": "Γ", "least_direct_gap_eV": 1.36, "band_gap_with_spin_orbit_eV": 1.3, "least_direct_gap_with_spin_orbit_eV": 1.3}, "structure": {"cell": {"a": 6.41, "c": 16.836}, "sites": [["Ca", "9d", 0.5, 0, 0.5], ["Hf", "9e", 0.5, 0, 0], ["W", "3a", 0, 0, 0], ["N", "6c", 0, 0, 0.2627], ["N", "18h", 0.1557, 0.8443, 0.0663]], "relaxed_in": "r²SCAN", "starting_structure": "a calculated one from the Alexandria database"}, "ground_state": {"method": "r²SCAN", "program": "dft", "energy_above_hull_meV_per_atom": 51, "band_gap_eV": 0.77, "band_gap_with_spin_orbit_eV": 0.72, "magnetic_order": "none"}, "run_times": {"this_property": ["HSE06 single point with band energies (15 atoms, 108 k-points, bands at 2 k-points): 57 s on 16 vCPUs (AMD EPYC).", "HSE06 single point (15 atoms, 25 k-points): 11 s on 16 vCPUs (AMD EPYC).", "HSE06+SOC single point (15 atoms, 25 k-points): 81 s on 16 vCPUs (AMD EPYC).", "Together these used 40 vCPU-minutes."]}}